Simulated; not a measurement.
{"fragment": "Zn(dmap)", "formula": "ZnC5H12NO", "abbreviations": {"dmap": "1-dimethylamino-2-propoxide, C5H12NO"}, "face": "Ni(111)", "about": "Part of a network of reactions for the thermal atomic layer deposition of Ni on itself. The slab was cut from the crystal at rev-vdW-DF2's lattice (a = 3.497 Å), and is 6.1 Å thick, with its lowest 50% of atoms held. It's a magnet in rev-vdW-DF2, with up to 0.7 μB on an atom, and the learned potentials that proposed its structures take no spin. In rev-vdW-DF2's tests of this slab with Cl, CO and an adatom, a finer k-mesh than the energies' moved an energy of adsorption by up to 0.01 eV (0.8%), a wider cell (where the site was the same) by 0.007 eV (0.4%), and more held layers by 0.01 eV (0.6%), where the percentages are of those energies' mean size. r²SCAN+rVV10 makes the clean slab a stronger magnet than rev-vdW-DF2 does (0.81 μB an atom against 0.65), and can stand apart on it: counted from CH₄ and H₂, it puts a C atom 0.48 eV higher, against at most 0.13 on the pure metals without spin.", "method": "Plane-wave PAW DFT. rev-vdW-DF2 made the structures and vibrations, from starts that learned potentials proposed, and r²SCAN+rVV10, optB88-vdW and RPBE are single points on those structures. optB88-vdW is close kin to rev-vdW-DF2, so their agreement shows little, and RPBE has no dispersion, so it binds large fragments too weakly. A star marks what is adsorbed. Each fragment is alone in its cell on a clean face, where a film that grows is crowded and rough. Energies are electronic, with no zero-point energy unless they say so. The slab is Ni64, with its lowest 32 atoms held, in a cell of 0.85 nm² by 25 Å, with a dipole correction. Its k-mesh is 2×2 shifted for structures and 3×3 shifted for energies, which are extrapolated from a Gaussian smearing of 0.2 eV. Each energy had a search for lower electronic states. rev-vdW-DF2's also tested for a magnet, and the other methods have spin only where it found one. Free molecules and solids were relaxed in rev-vdW-DF2 too, in cells and meshes of their own, and each method has one cutoff for them and the slab. Atoms count as bonded within 1.22 times the sum of their covalent radii plus 0.1 Å, and hollows of different stacking aren't told apart. Wavenumbers are with the slab held still, so by the reduced mass the stretch of a bond to one of its atoms is too low, by up to about half where that atom is much the lighter.", "search": "The learned potential PET-MAD relaxed 112 starts, which were made by docking it at random sites. It then tried 96 changes to the lowest. Another learned potential relaxed 144 more starts. DFT relaxed 5 of the proposed structures.", "known_errors": ["Against 9 binding energies of H, O and small molecules on Ru, Rh and Ir, derived from measurements, the mean absolute error was 0.33 eV (29% of the mean size) in rev-vdW-DF2, 0.49 (43%) in r²SCAN+rVV10, 0.33 (29%) in optB88-vdW and 0.29 (25%) in RPBE. In rev-vdW-DF2, all of them were too strong. RPBE's error is mostly that of NH₃ and two alkanes, which it binds too weakly or not at all. In rev-vdW-DF2, 7 differences between them of over 0.2 eV (0.61 on average) were 25% off, and 100% had the right sign. So rev-vdW-DF2 missed our pass mark (0.2 eV and 25%, with differences under 50% off and 85% right in sign). Trends between faces are barely tested. No measured case had a halogen, a precursor or a large ligand, or was on Mo or a compound.", "In all 26 whole reactions that were checked against tabulated enthalpies (of metal halides, carbonyls and RuO₄), all four methods put the way from the gaseous precursor to the film too far uphill, by a mean 1.6 to 1.9 eV a molecule (47% to 57% of the mean size). Their spread doesn't show this error, and how it's shared among the steps is unknown.", "A random 75 early fragments were searched again, about three times as hard and from another seed. In rev-vdW-DF2 that found a state over 0.1 eV lower (3% of a mean formation energy) in 6 of them, by at most 0.8 eV. The larger ones among them had had about 50 to 65 starts on PET-MAD, where later ones have 112."], "formation_energy_eV": {"reaction": "Zn(solid) + 5 CH4(g) + H2O(g) + NH3(g) → Zn(dmap)* + 6.5 H2(g)", "rev-vdW-DF2": 2.78, "r²SCAN+rVV10": 2.99, "optB88-vdW": 2.59, "RPBE": 5.41, "range": "2.82 eV, 82% of their mean size (0.40 eV without RPBE)", "signs": "agree"}, "in_rev-vdW-DF2": {"bonded": "Zn to 3 Ni; O to 3 Ni", "bonds_to_the_slab_Å": {"Zn1–Ni(s)": [2.32, 2.37, 2.47], "O8–Ni(s)": [1.98, 1.98, 1.99]}, "own_bonds_Å": {"C2–C6": 1.52, "C6–O8": 1.44, "C6–C9": 1.53, "Zn1–N12": 2.11, "C9–N12": 1.49, "N12–C13": 1.48, "N12–C17": 1.48}, "bader_charge_e": -0.04, "bader_charges_e": {"Zn1": 0.42, "C2": 0.01, "C6": 0.49, "O8": -1.05, "C9": 0.27, "N12": -0.96, "C13": 0.3, "C17": 0.28}, "work_function_eV": {"clean": 5.33, "with_it": 2.87}, "d_band_centre_of_the_bonded_atoms_when_clean_eV": -1.46, "moment_of_the_cell_μB": {"clean": 41.45, "with_it": 40.98}, "largest_move_of_a_slab_atom_Å": 0.09, "wavenumbers_cm-1": "54 61 67 85 111 124 159 185 199 223 244 254 262 288 317 343 408 451 458 529 536 817 836 898 902 974 1011 1040 1072 1085 1099 1151 1170 1222 1264 1285 1301 1347 1360 1393 1403 1422 1426 1433 1436 1440 1451 1456 2880 2890 2898 2902 2921 2934 2983 2995 2998 3002 3022 3040", "poses_and_their_eV_above_it_on_the_structures_mesh": [["Zn to 3 Ni; O to 3 Ni", 0.0], ["Zn to 4 Ni; O to 3 Ni", 0.04], ["Zn to 3 Ni; O to 3 Ni", 0.04], ["Zn to 3 Ni; O to 1 Ni", 0.06], ["Zn to 3 Ni; O to 3 Ni", 0.07]], "structure_Å": "Zn1 0.00 0.00 1.88; C2 -0.08 4.62 3.29; H3 0.06 4.68 4.38; H4 -1.06 5.04 3.02; H5 0.69 5.23 2.80; C6 0.03 3.18 2.81; H7 1.01 2.77 3.10; O8 -0.01 3.15 1.38; C9 -1.11 2.33 3.39; H10 -1.46 2.75 4.35; H11 -1.95 2.38 2.67; N12 -0.80 0.89 3.62; C13 0.12 0.72 4.76; H14 0.34 -0.35 4.91; H15 1.07 1.24 4.56; H16 -0.33 1.13 5.68; C17 -2.06 0.16 3.89; H18 -2.57 0.59 4.77; H19 -2.72 0.24 3.00; H20 -1.85 -0.90 4.07; Ni(s) -1.30 -0.47 -0.04; Ni(s) -0.01 1.66 0.06; Ni(s) 1.27 -0.47 -0.01; Ni(s) -1.31 3.87 0.06; Ni(s) 1.27 3.87 0.06"}, "run_times": ["a search for a fragment's poses with the learned potential PET-MAD (84 atoms): 738 s on 16 vCPUs (Intel Xeon).", "relaxations with a learned potential, and not DFT (84 atoms): 23 s on one shared H100.", "rev-vdW-DF2 relaxation of a slab, 6 runs (64 to 84 atoms): 78 to 2,121 s each on 16 vCPUs (AMD EPYC, Intel Xeon).", "rev-vdW-DF2 single point on a slab, with a search for lower electronic states, 4 runs (64 to 84 atoms): 123 to 356 s each on 16 vCPUs (AMD EPYC, Intel Xeon).", "r²SCAN+rVV10 single point on a slab, with a search for lower electronic states, 2 runs (64 to 84 atoms): 859 to 1,849 s each on 16 vCPUs (AMD EPYC, Intel Xeon).", "optB88-vdW single point on a slab, with a search for lower electronic states, 2 runs (64 to 84 atoms): 463 to 662 s each on 16 vCPUs (Intel Xeon).", "RPBE single point on a slab, with a search for lower electronic states, 2 runs (64 to 84 atoms): 148 to 187 s each on 16 vCPUs (AMD EPYC, Intel Xeon).", "rev-vdW-DF2 force constants of an adsorbate by finite differences in the DFT code, 4 runs (84 atoms): 928 to 1,635 s each on 16 vCPUs (AMD EPYC, Intel Xeon)."]}